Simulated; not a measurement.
{"formula": "CsMnThS3", "space_group": "Cmcm", "property": "electric field gradients and quadrupole couplings", "method": {"name": "r²SCAN+rVV10", "program": "dft", "known_error": "In our tests on 74 crystals, none a known magnet or with a U, 83 quadrupole couplings lay typically 10% from the measured ones, but small ones can be far off, and in four salts with nearly degenerate d orbitals Fe's Mössbauer splittings were mostly 1.6 to 3 times too large."}, "notes": ["The gradients are for atoms at rest. Vzz is the tensor's principal value of largest size. A coupling is the size of eQVzz/h, for the isotope's tabulated quadrupole moment Q (Stone, IAEA, INDC(NDS)-0833, 2021). A site's number counts its element's sites in the structure's order.", "Spin–orbit coupling is left out, which can move the gradients at and beside Th. In our tests it moved some heavy elements' by next to nothing, and Bi's in Bi₂Se₃ by over half.", "We haven't compared a gradient at Th with measurement, so the known error doesn't cover it.", "The gradients are those of the magnetic state, whose order, uneven filling of the orbitals or slight distortion can give a site a gradient or an asymmetry that the structure's symmetry forbids. Where it makes a site's atoms differ, the largest is given. An NQR line leaves out the hyperfine field of that order, which would split it.", "The remaining notes are on the crystal's structure and ground state.", "Without a U, r²SCAN+rVV10 can turn an insulating sulfide or selenide with moments into a metal, as r²SCAN did GaV₄S₈ in our tests, though most such metals had no gap in HSE06 either.", "r²SCAN+rVV10 can give a metal moments that are too large, or that the real one lacks, and can choose the wrong order."], "caution": "Some of these results are doubtful; see the notes after them.", "values": {"sites": {"Cs": {"Vzz_1e21_V_per_m2": 5.66, "asymmetry": 0.46, "isotope": "133Cs", "quadrupole_coupling_size_MHz": 0.469, "highest_NQR_line_MHz": 0.098}, "Mn": {"Vzz_1e21_V_per_m2": -5.47, "asymmetry": 0.95, "Vzz_axis": "along c", "isotope": "55Mn", "quadrupole_coupling_size_MHz": 43.6, "highest_NQR_line_MHz": 11.6}, "Th": {"Vzz_1e21_V_per_m2": 18.8, "asymmetry": 0.5, "isotope": "229Th", "quadrupole_coupling_size_MHz": 1411, "highest_NQR_line_MHz": 405}, "S1": {"Vzz_1e21_V_per_m2": 3.79, "asymmetry": 0.73, "isotope": "33S", "quadrupole_coupling_size_MHz": 6.36, "highest_NQR_line_MHz": 3.45}, "S2": {"Vzz_1e21_V_per_m2": 3.07, "asymmetry": 0.23, "isotope": "33S", "quadrupole_coupling_size_MHz": 5.16, "highest_NQR_line_MHz": 2.6}}}, "structure": {"cell": {"a": 4.144, "b": 15.117, "c": 10.743}, "sites": [["Cs", "4c", 0, 0.2636, 0.25], ["Mn", "4c", 0, 0.5353, 0.25], ["Th", "4a", 0, 0, 0], ["S", "4c", 0, 0.9504, 0.25], ["S", "8f", 0, 0.3813, 0.562]], "relaxed_in": "r²SCAN+rVV10", "starting_structure": "a calculated one from the Open Quantum Materials Database"}, "ground_state": {"method": "r²SCAN+rVV10", "program": "dft", "energy_above_hull_meV_per_atom": 48, "magnetic_order": "ferromagnetic", "kind_of_order_is_decided_in_this_method": false}, "notes_on_the_results": {"notes": ["By Löwdin's projections, Mn's d orbitals hold 5.59 electrons, and dxy + dx²−y² − (dxz + dyz)/2 − dz² is −0.19, with z along the axis of Vzz. These counts move charge from anions to cations, so they compare only between sites with like neighbours, and to about 0.03 electron. A positive imbalance makes Vzz more positive, but uneven p orbitals, which aren't counted, often outweigh it.", "At Cs, Th, S1 and S2, a coarser mesh of k-points may change the gradient by up to a quarter, or by 0.04 × 10²¹ V/m² where it is small.", "Where the asymmetry is near 1, Vzz's sign and axis say little.", "The remaining notes are on the crystal's structure and ground state.", "The magnetic order is undecided, since the lowest states are too close to rank with confidence."]}, "run_times": {"this_property": ["r²SCAN+rVV10 single point with electric field gradients, 2 runs (12 atoms, spin-polarised): 37 s (288 k-points) and 70 s (600 k-points) on 16 vCPUs (Intel Xeon).", "r²SCAN+rVV10 single point (12 atoms, 288 k-points, spin-polarised): 41 s on 16 vCPUs (Intel Xeon).", "Together these used 39 vCPU-minutes."]}}